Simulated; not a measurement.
{"formula": "HgZnSe2", "space_group": "I-42d", "property": "point defect", "of": {"defect": "Al on Zn's site"}, "method": {"name": "HSE06 supercell at one k-point, with the atoms held where r²SCAN+rVV10 left them after a search in PBEsol, and corrected for its size", "program": "VASP 6.6.1, with our DFT code for the band gap and the permittivities, and pydefect 0.10.1 for the correction"}, "notes": ["Only the nearest neighbours are listed, so longer bonds may be left out.", "A shallow level's depth isn't the hybrid's own, since the model takes its mass and permittivity from the study in r²SCAN."], "caution": "Some of these results are doubtful; see the notes after them.", "values": {"host_band_gap_eV": 1.0, "stable_charges": [1, 0], "further_charges_may_be_stable": true, "transition_levels": [{"charges": "+1/0", "above_valence_band_eV": 1.0, "below_conduction_band_eV": 0.0, "kind": "shallow donor"}]}, "structure": {"cell": {"a": 5.914, "c": 11.631}, "sites": [["Hg", "4a", 0, 0, 0], ["Zn", "4b", 0, 0, 0.5], ["Se", "8d", 0.2815, 0.25, 0.125]], "relaxed_in": "r²SCAN+rVV10", "starting_structure": "a calculated one from the Alexandria database"}, "ground_state": {"method": "r²SCAN+rVV10", "program": "our DFT code", "energy_above_hull_meV_per_atom": 17, "magnetic_order": "none"}, "notes_on_the_results": {"notes": ["Charges from +1 to −1 were calculated, in a supercell of 48 atoms whose images lie 11.0 Å apart. There, at one mean-value k-point, away from Γ, VASP relaxed ten defect structures with PBEsol, and then, with r²SCAN+rVV10, the best at each charge that the defect held. A relaxation stops, often at its first step in the second functional, once it is predicted to gain under 4 meV more in the first or 8 meV in the second, and that gain is counted. One that runs out of steps may have up to 50 meV left. The size correction (after Kumagai and Oba) uses a static permittivity of 14.5 to 17.3 by axis, from our DFT code's perturbation theory with r²SCAN. That functional gives this crystal a direct gap of only 0.48 eV, so the permittivity is a rough one, from a coarse k-mesh that avoids the points of high symmetry.", "VASP then ran HSE06 on two of the defect's structures and on the perfect cell, with the atoms held. Those are the states that were stable in r²SCAN or might become so, and the hybrid hasn't tested any other charge. The valence-band top is the perfect cell's highest level, moved by r²SCAN's step from its k-point to the true top, and the gap of 1.0 eV is HSE06's by our DFT code. These values leave out spin–orbit coupling, which narrows the ground state's gap by 0.08 eV.", "As the Fermi level rises through the gap, the defect's charge goes from +1 to 0. (+1/0) is shallow: no deeper state of its electron was found, and a hydrogen-like model with a calculated band mass of 0.076 free-electron masses binds it by under 0.01 eV. No negative state was found to be stable in the gap.", "Counting from the valence-band top, the study from r²SCAN+rVV10's energies, in the same gap, has (+1/0) shallow, under 0.01 eV from the conduction-band bottom by a hydrogen-like model.", "At a charge of +1, it has 4 Se at 2.42 Å, where Zn had 4 Se at 2.44 Å.", "In HSE06 some of the charge is in a band at a charge of 0, so that state is left out.", "At a charge of −1 the extra electrons spread widely from each of the search's usual starting structures that settled in PBEsol, whose conduction band lies too low. So four distorted starting structures were relaxed again at a k-point where that band lies 0.61 eV higher. None gave a settled structure with those electrons localised in the gap. A DX centre isn't ruled out.", "These further numbers aren't settled. A state at a charge of 0 isn't counted, since some of the charge is in a band. If it is counted, then by HSE06's own states, at +1 and 0, (+1/0) lies 1.02 eV inside the conduction band. The energy of so spread an electron depends on the cell. At its one k-point, the perfect crystal's lowest empty level lies 1.27 eV above the conduction-band bottom, and the electron gains up to 0.11 eV by exchange with itself.", "The remaining notes are on the crystal's structure and ground state.", "Only estimates put some other structures of this formula higher, so one may still be lower. They rest partly on a stored DFT result in our DFT code's r²SCAN, shifted by a fit to the scale of our DFT code's r²SCAN+rVV10, and partly on a structure that a learned potential relaxed, and DFT didn't.", "In r²SCAN+rVV10, a gap as narrow as this crystal's is often half the real one, or less."], "on_the_method": {"known_error": "Twenty donors' levels were 0.13 eV from measured ones on average, but the eight deeper than 0.1 eV were 0.3 off and the worst 1.2."}}, "run_times": {"this_property": ["Our DFT code, r²SCAN single point, 2 runs (8 atoms): 8 s (75 k-points) and 15 s (200 k-points) on 4 vCPUs (AMD EPYC).", "Our DFT code, r²SCAN single point with band energies, 2 runs (8 atoms, 147 k-points): 8 s (bands at 3 k-points) and 23 s (bands at 70 k-points) on 4 vCPUs (AMD EPYC).", "Our DFT code, HSE06 single point (8 atoms, 75 k-points): 44 s on 16 vCPUs (Intel Xeon).", "Our DFT code, r²SCAN single point with band energies (8 atoms, 5×5×5 k-mesh, bands at 4 k-points): 14 s on 4 vCPUs (Intel Xeon).", "Our DFT code, r²SCAN DFPT permittivity and Born charges with their ground state (8 atoms, 75 k-points): 23 min on 4 vCPUs (Intel Xeon).", "Our DFT code, r²SCAN DFPT Γ-point phonons with their ground state (8 atoms, 75 k-points): 12 min on 16 vCPUs (Intel Xeon).", "pydefect, finite-size charge corrections, 10 runs: 2 to 3 s each on 4 vCPUs (AMD EPYC), summing to 21 s.", "Its runs, timed or not, include those on the perfect crystal, and the semilocal search for the defect's structures."]}}